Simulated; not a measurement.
{"formula": "MgCo2Ga", "space_group": "P4/mmm", "property": "magnetic ground state among collinear orders", "method": {"name": "r²SCAN", "program": "our DFT code", "known_error": "On metals of V to Ni other than oxides and halides in our tests, it told rightly whether a magnet has a net moment or is an antiferromagnet in 82 of 96, made strong magnets' net moments 14% too large on average, and gave moments to 13 of 22 that have no magnetic order. Its competing phases and elements may have used any of our builds. Put on one zero, their energies agreed within 0.13 meV per atom in nine of ten, but about one magnetic run in fifty ended in another state."}, "notes": ["The moments are spins alone, and a site's is that within a sphere whose radius is about 0.4 of its atom's shortest bond.", "r²SCAN puts the magnetic metals Cr, Fe and Co too low in energy beside many of their compounds, so one that has been made can seem unstable, most of all where that element is among its competing phases.", "Plain r²SCAN's moments in the antiferromagnetic metals that we tested were about right where the measured ones are large, but 1 to 2 μB too high where those are about 2 μB or less. Plain r²SCAN also gives moments, small or large, to many metals that have no magnetic order."], "caution": "Some of these results are doubtful; see the notes after them.", "values": {"magnetic_order": "antiferromagnetic", "kind_of_order_is_decided_in_this_method": true, "net_moment_μB_per_formula_unit": 0.0, "site_moments_μB": {"Co": [1.33, -1.33]}, "list_of_orders": [{"order": "the ground state's order (spins opposed in all of the Co–Co pairs at 2.64 Å, half at 2.99 Å and all at 3.24 Å)", "energy_meV_per_magnetic_atom": -87}, {"order": "spins opposed in none of the Co–Co pairs at 2.64 Å, all at 2.99 Å and none at 3.24 Å", "energy_meV_per_magnetic_atom": -73}, {"order": "spins opposed in all of the Co–Co pairs at 2.64 Å, all at 2.99 Å and none at 3.24 Å", "energy_meV_per_magnetic_atom": -71}, {"order": "spins opposed in all of the Co–Co pairs at 2.64 Å, all at 2.99 Å and all at 3.24 Å", "energy_meV_per_magnetic_atom": -64}, {"order": "no moments", "energy_meV_per_magnetic_atom": 0}]}, "structure": {"cell": {"a": 2.985, "c": 5.874}, "sites": [["Mg", "1a", 0, 0, 0], ["Co", "2h", 0.5, 0.5, 0.2756], ["Ga", "1b", 0, 0, 0.5]], "relaxed_in": "r²SCAN", "starting_structure": "a calculated one from the Alexandria database"}, "ground_state": {"method": "r²SCAN", "program": "our DFT code", "energy_above_hull_meV_per_atom": 161}, "repeats": [{"of": "relaxation and ground state", "report": ["VASP relaxed MgCo₂Ga again in r²SCAN, from our DFT code's structure but with its own starting spins, with VASP's own PAW files and energies of the elements. Our DFT code's values are in brackets.", "It has space group P4/mmm, with a = 2.988 Å (2.985 Å), c = 5.890 Å (5.874 Å), and no atom shifted by more than 0.001 Å within the cell.", "Formation energy: 0.005 eV per atom (0.009).", "Volume: 13.15 Å³ per atom (13.08).", "Gap: 0.00 eV (0.00).", "Net moment: 0.00 μB per formula unit (0.00).", "Largest site moment: 1.35 μB (1.33).", "Magnetism: antiferromagnetic, with no net moment. Spins are opposed in all of the Co–Co pairs at 2.64 Å and in half at 2.99 Å. The spins form alternating (102) layers, 2.1 Å apart. The moments within atomic spheres, whose radii are about 0.4 of each atom's shortest bond and so grow with it, are Co ±1.35 μB.", "This is the lowest state found from 23 collinear starts. On one structure close to the final one, rougher runs with fewer k-points give the states these energies in meV per Co, by the share of Co–Co pairs that are opposed: this order (all at 2.64 Å, half at 2.99 Å and all at 3.25 Å), −128; none at 2.64 Å, all at 2.99 Å and none at 3.25 Å, −117; all at 2.64 Å, all at 2.99 Å and none at 3.25 Å, −113; all at 2.64 Å, all at 2.99 Å and all at 3.25 Å, −109; parallel, 0. With each relaxed and with the full k-points, this state lies 61 meV per Co below the state without moments. The list leaves out further states, from −105 up.", "This order strains the crystal by up to 1.8%, which is averaged out in the structure above."], "run_times": {"this_calculation": ["VASP, r²SCAN single point, 27 runs (light settings): from 58 s (4 atoms, 800 k-points) to 65 min (8 atoms, 360 k-points, spin-polarised) on 4 vCPUs, summing to 4.1 h.", "VASP, r²SCAN single point, 3 runs (8 atoms, 1,200 k-points, spin-polarised): 13 to 18 min each on 16 vCPUs (AMD EPYC), summing to 48 min.", "The learned potential PET-OMat, finite-difference Hessian to precondition DFT's relaxation, 8 runs: from 8 s (8 atoms) to 13 s (4 atoms) on 4 vCPUs, summing to 79 s.", "VASP, r²SCAN relaxation, 8 runs: from 1.9 min (4 atoms, 2,250 k-points, 2 steps) to 31 min (4 atoms, 384 k-points, spin-polarised, 7 steps) on 16 vCPUs, summing to 1.9 h.", "VASP, r²SCAN single point with band energies (8 atoms, 1,200 k-points, bands at 222 k-points, spin-polarised): 17 min on 32 vCPUs (AMD EPYC).", "Together these used 69 vCPU-hours."]}}], "notes_on_the_results": {"notes": ["By their coarse meshes of k-points, the list's energies can be several meV off.", "Another structure of this formula, one built by analogy with a form of MgNi₂Ga, in space group Fm-3m, lies 9 meV per atom below the crystal.", "Spins are opposed in all of the Co–Co pairs at 2.64 Å and in half at 2.99 Å. The spins form alternating (102) layers, 2.1 Å apart.", "This is the lowest state found from 23 collinear starts. The list's distances and energies, per Co, are from rougher runs with fewer k-points, on one structure close to the final one. With the two compared states relaxed and with the full k-points, this state lies 54 meV per Co below the state without moments. The list leaves out further states, from −61 up.", "In its magnetic order, a distortion strains the crystal by up to 2.0%, which is averaged out in the structure that is given."]}}